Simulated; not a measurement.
{"material": "amorphous Ba₀.₉Mg₀.₁O₁ on GaN", "family": "amorphous insulators on GaN and silicon carbide", "design": {"channel": "GaN", "host": "Ba", "guest": "Mg", "share": 0.1, "nitrogen": 0}, "what": "one cell of amorphous Ba₀.₉Mg₀.₁O₁", "formula": "Ba41Mg5O46", "method": "Quenched from the melt with the learned potential PET-MAD, which also gave the vibrations, and relaxed with its cell in r²SCAN (our DFT code). The gap with vibrations is from one snapshot, so its difference from the gap at rest is noisy. A gap is at Γ. It passes over one filled level for every 20 anions, and up to as many empty ones that are spread over fewer than ten atoms. Our DFT code is version 0.2.0, and VASP is version 6.6.1, in our patched build r10. PET-MAD gives forces in two ways, as the gradient of its energy and by a quicker direct prediction, which needn't agree with it. This cell was quenched with the gradient, and the glasses in the method's own check against measurements with the direct forces. The optical permittivity is from r²SCAN in VASP.", "check_against_measurements": {"summary": "Barriers for holes were compared with 18 photoemission values from three groups, mostly of simple oxides on GaN. A change of insulator within one group's values was 0.63 eV off, against 1.03 eV for predicting no change, but among the metal oxides alone it was hardly better than predicting no change. Barriers for electrons failed the same check (1.6 eV off, no better than no change), and oxynitrides, the interface's own dipole and the other properties are unchecked.", "properties": {"barrier for holes": {"bar": "missed, with an error in a change of 0.63 eV, where 0.5 was allowed and predicting no change gives 1.03", "least_change_taken_as_resolved": "0.65 eV"}}, "failed": {"barrier for electrons": "an error in a change of 1.63 eV, against a bar of 0.50 and 1.60 for predicting no change"}}, "known_limit": "Against 12 measured cases on GaN and SiC, ten of this method's conduction edges were within about 0.8 eV, as often high as low. MgO's was about 3 eV too low, and that of an oxide of Al and Ti 1.5 eV too high. So a change in the barrier for electrons between insulators was no better than predicting none.", "caveats": ["By our own rule, a cell is partly crystallised if its cations' strongest Bragg peak is over half a perfect crystal's. Glassy ones have 0.15 to 0.4 of it, and some lie between.", "The hybrid's gaps of these glasses can miss those of real films by about 2 eV either way. Silica's is 9.9 eV against a measured 8.9 (Afanas'ev and Stesmans, 2000), and MgO's barriers on GaN are 2.3 eV for holes and 0.1 for electrons, against a measured 1.2 and 2.8 (Supardan and colleagues, 2019)."], "quench_ps": 13.8, "partly_crystallised": false, "density_g_cm3": 5.095, "optical_permittivity_zz": 3.662, "gap_ev": {"r2scan": 2.659, "hse06": 3.526, "dielectric_dependent_pbe0": 4.435, "dielectric_dependent_pbe0_with_vibrations": 4.241}, "cations": {"Ba": {"anions_around": 4.756, "median_bond_angstrom": 2.63}, "Mg": {"anions_around": 4.0, "median_bond_angstrom": 1.982}}, "largest_force_left_ev_angstrom": 0.045, "structure_from_learned_potential": {"lattice_angstrom": [[12.849, 0.0, 0.0], [0.0, 12.849, 0.0], [0.0, 0.0, 12.849]], "sites_fractional": [["Ba", 0.1977, 0.7015, 0.1392], ["Ba", 0.2214, 0.2049, 0.2224], ["Ba", 0.3729, 0.927, 0.2137], ["Ba", 0.9581, 0.7778, 0.9219], ["Ba", 0.0495, 0.2504, 0.9511], ["Ba", 0.1238, 0.6461, 0.3969], ["Ba", 0.6801, 0.6788, 0.5486], ["Ba", 0.3402, 0.161, 0.7127], ["O", 0.5522, 0.7218, 0.7012], ["Ba", 0.4857, 0.0299, 0.955], ["O", 0.5669, 0.8639, 0.2061], ["O", 0.2975, 0.5415, 0.7683], ["Ba", 0.209, 0.9013, 0.46], ["Ba", 0.2002, 0.9461, 0.9829], ["O", 0.4205, 0.229, 0.9102], ["O", 0.7618, 0.7219, 0.3254], ["O", 0.161, 0.0371, 0.3048], ["Ba", 0.8542, 0.8691, 0.4379], ["O", 0.5933, 0.3789, 0.1926], ["Ba", 0.481, 0.8799, 0.6156], ["Ba", 0.9498, 0.4101, 0.4915], ["O", 0.4796, 0.0243, 0.7573], ["Ba", 0.8043, 0.1227, 0.9714], ["O", 0.3649, 0.2885, 0.3309], ["O", 0.363, 0.8478, 0.0295], ["Ba", 0.0032, 0.9975, 0.1996], ["Ba", 0.3452, 0.4483, 0.9404], ["O", 0.6627, 0.0122, 0.5826], ["Ba", 0.4836, 0.541, 0.6986], ["Ba", 0.6861, 0.5035, 0.3244], ["O", 0.051, 0.5941, 0.2204], ["Ba", 0.6267, 0.994, 0.3829], ["O", 0.7094, 0.1542, 0.7658], ["Ba", 0.084, 0.141, 0.4643], ["O", 0.0044, 0.5934, 0.8186], ["O", 0.9422, 0.1679, 0.8037], ["Ba", 0.0256, 0.4075, 0.1888], ["Ba", 0.402, 0.4743, 0.2309], ["O", 0.345, 0.5823, 0.0757], ["Ba", 0.237, 0.3705, 0.4647], ["O", 0.9283, 0.1092, 0.5812], ["O", 0.3331, 0.0908, 0.0873], ["O", 0.1973, 0.1233, 0.879], ["Mg", 0.2926, 0.1936, 0.9797], ["O", 0.536, 0.63, 0.2508], ["O", 0.7973, 0.925, 0.9157], ["O", 0.0608, 0.5568, 0.5641], ["O", 0.5607, 0.5219, 0.5051], ["O", 0.9621, 0.1676, 0.1013], ["O", 0.1151, 0.8484, 0.8079], ["Ba", 0.8161, 0.9907, 0.7141], ["Ba", 0.508, 0.208, 0.1832], ["O", 0.7825, 0.3431, 0.4076], ["Ba", 0.095, 0.0283, 0.7334], ["O", 0.5229, 0.2337, 0.6369], ["O", 0.2156, 0.3105, 0.0429], ["Mg", 0.8181, 0.2598, 0.7865], ["Ba", 0.282, 0.7377, 0.7702], ["Ba", 0.6911, 0.4632, 0.0369], ["O", 0.2778, 0.7816, 0.3033], ["O", 0.0523, 0.8431, 0.0779], ["Ba", 0.5773, 0.3002, 0.8312], ["Mg", 0.9753, 0.2295, 0.6675], ["Mg", 0.6106, 0.7526, 0.3031], ["O", 0.081, 0.3224, 0.3568], ["O", 0.0294, 0.8222, 0.4763], ["O", 0.8658, 0.3387, 0.6678], ["O", 0.3096, 0.7716, 0.5865], ["O", 0.2208, 0.0567, 0.592], ["O", 0.6146, 0.1789, 0.3507], ["O", 0.2828, 0.5284, 0.3792], ["Ba", 0.8753, 0.6575, 0.1696], ["Ba", 0.5228, 0.3184, 0.4565], ["O", 0.7811, 0.6469, 0.9722], ["Ba", 0.4937, 0.6996, 0.0687], ["O", 0.6405, 0.0937, 0.0761], ["Ba", 0.7766, 0.2455, 0.2445], ["O", 0.8176, 0.9955, 0.2937], ["Ba", 0.7274, 0.9246, 0.1277], ["Ba", 0.1226, 0.467, 0.7243], ["Ba", 0.011, 0.7264, 0.6567], ["Ba", 0.836, 0.5215, 0.8113], ["O", 0.5437, 0.4885, 0.8835], ["O", 0.0989, 0.2924, 0.6115], ["O", 0.8383, 0.4648, 0.1828], ["O", 0.816, 0.756, 0.6921], ["Ba", 0.7527, 0.2053, 0.5397], ["Mg", 0.5884, 0.1014, 0.6848], ["O", 0.5698, 0.802, 0.4444], ["Ba", 0.4057, 0.6702, 0.4323], ["Ba", 0.6888, 0.7682, 0.8424], ["O", 0.7828, 0.3385, 0.9084]]}, "structure_after_r2scan": {"lattice_angstrom": [[12.405, 0.492, 0.327], [0.492, 13.274, -0.619], [0.327, -0.619, 12.898]], "sites_fractional": [["Ba", 0.192, 0.7132, 0.1459], ["Ba", 0.2159, 0.2131, 0.2303], ["Ba", 0.3547, 0.9297, 0.2316], ["Ba", 0.9657, 0.7904, 0.9304], ["Ba", 0.0215, 0.2384, 0.9707], ["Ba", 0.0982, 0.6617, 0.4064], ["Ba", 0.6434, 0.6715, 0.5497], ["Ba", 0.3487, 0.1857, 0.711], ["O", 0.5074, 0.7337, 0.7121], ["Ba", 0.4594, 0.0141, 0.9381], ["O", 0.5625, 0.8558, 0.217], ["O", 0.3085, 0.5321, 0.7627], ["Ba", 0.1675, 0.9059, 0.4741], ["Ba", 0.1835, 0.9607, 0.015], ["O", 0.4043, 0.2527, 0.9086], ["O", 0.7431, 0.687, 0.3386], ["O", 0.1738, 0.0421, 0.3022], ["Ba", 0.81, 0.844, 0.4382], ["O", 0.6066, 0.3649, 0.1811], ["Ba", 0.4397, 0.9001, 0.613], ["Ba", 0.942, 0.4068, 0.5085], ["O", 0.5061, 0.0373, 0.7457], ["Ba", 0.8002, 0.0869, 0.9417], ["O", 0.3686, 0.2894, 0.3333], ["O", 0.3518, 0.8494, 0.0487], ["Ba", 0.9825, 0.0004, 0.2304], ["Ba", 0.3398, 0.4485, 0.9338], ["O", 0.703, 0.01, 0.5481], ["Ba", 0.5014, 0.5327, 0.7073], ["Ba", 0.6813, 0.5024, 0.3234], ["O", 0.0371, 0.6219, 0.2276], ["Ba", 0.6072, 0.0034, 0.3762], ["O", 0.7402, 0.1561, 0.7301], ["Ba", 0.1667, 0.1628, 0.4747], ["O", 0.9897, 0.6072, 0.8326], ["O", 0.9728, 0.1579, 0.7895], ["Ba", 0.0536, 0.4364, 0.2048], ["Ba", 0.4059, 0.4762, 0.2182], ["O", 0.3474, 0.5798, 0.0756], ["Ba", 0.2453, 0.4138, 0.4697], ["O", 0.9799, 0.1487, 0.5527], ["O", 0.3436, 0.1132, 0.0902], ["O", 0.2098, 0.112, 0.8942], ["Mg", 0.2859, 0.2055, 0.9876], ["O", 0.5284, 0.6272, 0.2489], ["O", 0.8403, 0.9103, 0.8293], ["O", 0.0643, 0.5506, 0.564], ["O", 0.5334, 0.5213, 0.4976], ["O", 0.9366, 0.1309, 0.0975], ["O", 0.1364, 0.8583, 0.8457], ["Ba", 0.8761, 0.0026, 0.665], ["Ba", 0.5178, 0.1969, 0.1692], ["O", 0.7764, 0.3502, 0.415], ["Ba", 0.1363, 0.0144, 0.7482], ["O", 0.5412, 0.2255, 0.62], ["O", 0.1849, 0.3164, 0.0598], ["Mg", 0.84, 0.252, 0.7861], ["Ba", 0.2889, 0.7313, 0.7643], ["Ba", 0.6939, 0.4427, 0.0372], ["O", 0.2529, 0.7912, 0.3203], ["O", 0.0374, 0.8544, 0.0993], ["Ba", 0.5855, 0.2777, 0.8326], ["Mg", 0.0194, 0.2371, 0.6744], ["Mg", 0.5963, 0.7483, 0.3076], ["O", 0.0921, 0.341, 0.374], ["O", 0.9841, 0.8412, 0.528], ["O", 0.903, 0.3521, 0.7027], ["O", 0.2687, 0.7847, 0.5851], ["O", 0.2718, 0.04, 0.5931], ["O", 0.6405, 0.1727, 0.3248], ["O", 0.2603, 0.544, 0.3541], ["Ba", 0.8556, 0.6572, 0.1657], ["Ba", 0.5378, 0.3147, 0.4491], ["O", 0.7321, 0.7209, 0.9917], ["Ba", 0.499, 0.7002, 0.0679], ["O", 0.6248, 0.0533, 0.0325], ["Ba", 0.7907, 0.2589, 0.2293], ["O", 0.7977, 0.9421, 0.2893], ["Ba", 0.7156, 0.9013, 0.1134], ["Ba", 0.1231, 0.4736, 0.7326], ["Ba", 0.981, 0.7148, 0.6683], ["Ba", 0.8198, 0.5313, 0.8121], ["O", 0.5612, 0.4677, 0.8779], ["O", 0.1599, 0.2881, 0.6464], ["O", 0.8492, 0.4636, 0.1684], ["O", 0.7838, 0.6653, 0.6905], ["Ba", 0.7811, 0.1952, 0.5187], ["Mg", 0.6152, 0.0952, 0.661], ["O", 0.5471, 0.8108, 0.4491], ["Ba", 0.3833, 0.6785, 0.4301], ["Ba", 0.6804, 0.7972, 0.8214], ["O", 0.7848, 0.2931, 0.9274]]}, "run_times": ["r²SCAN and HSE06 on the channel's crystal in our DFT code (4 atoms): 11 s on 16 vCPUs (Intel Xeon).", "melt and quench of the insulator on the channel with PET-MAD, 10 runs (275 atoms): 968 to 1,641 s each on 16 vCPUs (AMD EPYC).", "r²SCAN relaxation of the stack in our DFT code, 10 runs (365 atoms): 749 to 1,557 s each on 16 vCPUs (AMD EPYC, Intel Xeon).", "melt, quench and vibrations of the glass with PET-MAD, on its energy's gradient, 6 runs (92 atoms): 2,303 to 2,375 s each on 4 vCPUs (AMD EPYC).", "r²SCAN relaxation of the glass in our DFT code, 6 runs (92 atoms): 231 to 545 s each on 16 vCPUs (AMD EPYC, Intel Xeon).", "levels of the glass in our DFT code, once with HSE06 and twice with dielectric-dependent PBE0, 6 runs (92 atoms): 304 to 509 s each on 16 vCPUs (AMD EPYC, Intel Xeon)."]}